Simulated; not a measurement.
{"formula": "Ca2ScIr4Ge3", "space_group": "P-4m2", "property": "Bader charges", "method": {"name": "r²SCAN, with Bader's analysis of the density", "program": "our DFT code", "known_error": "In our tests on over 100 crystals, our DFT code's and VASP's mean charges of an element differed by 0.01 e in the median, and by about 0.3 e at most, in perchlorates, where our DFT code's match a calculation with all the electrons."}, "notes": ["Sites are numbered by element in the order of the structure's list, and are given only where an element's atoms differ by 0.05 e or more.", "A Bader charge is not an oxidation state: in a salt it's usually smaller, and in an alloy it also counts how the atoms share the space.", "Our own script averages the atoms' charges, and gives any maximum of the density on a bond between two like atoms of a non-metal or metalloid to those atoms.", "Electrons between the atoms, as in an electride, count as an atom's unless the density has a maximum there.", "The values leave out spin–orbit coupling."], "structure": {"cell": {"a": 4.129, "c": 10.85}, "sites": [["Ca", "2g", 0, 0.5, 0.2653], ["Sc", "1a", 0, 0, 0], ["Ir", "1c", 0.5, 0.5, 0.5], ["Ir", "1d", 0, 0, 0.5], ["Ir", "2g", 0, 0.5, 0.8534], ["Ge", "1b", 0.5, 0.5, 0], ["Ge", "2g", 0, 0.5, 0.6245]], "relaxed_in": "r²SCAN", "starting_structure": "a calculated one from the Alexandria database"}, "values": {"mean_charges_e": {"Ca": 1.43, "Sc": 1.54, "Ir": -1.22, "Ge": 0.16}, "charges_of_unlike_sites_e": {"Ir1": -0.84, "Ir2": -0.86, "Ir3": -1.6, "Ge1": -0.01, "Ge2": 0.25}, "mean_basin_volumes_Å3": {"Ca": 13.2, "Sc": 10.6, "Ir": 24.8, "Ge": 16.4}}, "ground_state": {"method": "r²SCAN", "program": "our DFT code", "energy_above_hull_meV_per_atom": 25, "magnetic_order": "none"}, "run_times": {"this_property": ["Our DFT code, r²SCAN single point with Bader charges (10 atoms, 486 k-points): 49 s on 4 vCPUs (AMD EPYC)."]}}